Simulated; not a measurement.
{"material": "CuTe on CdTe(001)", "family": "metallic compounds on III–V and II–VI semiconductors", "design": {"semiconductor": "CdTe", "face": "(001)", "contact": "CuTe"}, "name": "CuTe on CdTe(001)", "semiconductor": "CdTe", "semiconductor_face": "(001)", "contact": "CuTe", "contact_structure": "relaxed from COD 1526237", "contact_space_group": "Pmmn", "spin": "none, so any magnetic order is left out", "terminating_element": null, "segregated_element": null, "method": "Periodic cells of alternating semiconductor and contact, each with two interfaces and its own orientation of the contact, which takes the strain. The learned potential PET-MAD chose each cell's endings and arrangement. Our DFT code then relaxed all but the semiconductor's middle in r²SCAN (PAW, 480 eV). A barrier joins r²SCAN's Fermi level to the bulk's HSE06 band edges through the electrostatic potential in that middle, with spin–orbit coupling in the valence edge. It and the interface energy are means of the cell's two interfaces. The interface energy is against the bulk semiconductor and the strained contact, whose strain energy is the learned potential's, at the chemical potentials given, which are in the middle of any range that is left free, and against the pure element for any added atoms. That with no reservoir has each cell at the potentials that favour it least, of those that the two crystals allow. A relaxation has settled once its forces are under 0.12 eV/Å and the next step promises under 0.03 eV, or once they are under 0.35 eV/Å and two steps have gained under 0.03 eV.", "check_against_measurements": {"summary": "This method failed its comparison with measurements on such contacts. Against 47 published barriers of cleanly laid contacts on III–V crystals, nearly all pure metals and two on an antimony-covered face, it was 0.30 eV off (root mean square), and 0.19 eV too low on average. The difference between two contacts on one crystal was 0.22 eV off, which is worse than the 0.17 eV of predicting none, though the difference between two semiconductors under one metal did beat that. These compounds, the ordered alloys and interface energies are unchecked. So these values are this method's, and aren't known to be a real contact's.", "properties": {}}, "notes": ["with one cell, the barrier is that of the arrangement found, and another search could give a different one", "every interface is clean and at 0 K; the search lets the outer 3 to 4 Å of each crystal mix, which for a reactive metal can take up most or all of the contact, as that may be only 11 Å thick", "the search is short and can miss the lowest arrangement, and the barriers have no image lowering or band bending", "the k-mesh is shifted to leave out the zone's centre, so states at a band's very edge aren't sampled; a negative barrier means that the Fermi level lies in the band, and its size is rough", "VASP supplied the band edges' small steps from the k-mesh to the true extrema, and the spin–orbit shift", "the comparison with measurements above has no II–VI crystal; in a separate one, electron barriers on ZnS, ZnTe and CdTe were nearly 0.4 eV too low"], "caution": "Some of these results are doubtful; see the notes after them.", "electron_barrier_eV": 0.63, "hole_barrier_eV": 0.61, "hse06_band_gap_eV": 1.24, "interface_energy_J_per_m2": 0.72, "interface_energy_with_no_reservoir_J_per_m2": 0.76, "values_are": "means over the cells", "cells_without_a_result": 0, "barrier_standard_error_eV": 0.14, "barrier_standard_error_is": "from the 0.14 eV by which such a contact's cells usually scatter", "chemical_potentials_against_the_elements_eV": {"Cd": -1.06, "Te": -0.08, "Cu": -0.08}, "cells": [{"contact_face": "(001)", "contact_strains_percent": [2.2, 1.3], "area_angstrom2": 107.6, "formula": "Cd35Cu29Te72", "electron_barrier_eV": 0.63, "hole_barrier_eV": 0.61, "interface_energy_J_per_m2": 0.72, "k_mesh": [4, 2, 1], "largest_force_eV_per_angstrom": 0.077, "relaxation_settled": true, "thickest_mixed_layer_angstrom": 0.0, "contact_atoms": 61, "contact_atoms_over_3.6_angstrom_from_the_semiconductors": 46, "structure_from_the_learned_potential": {"lattice_angstrom": [[4.639, 4.639, 0.0], [-13.917, 9.278, 0.0], [-6.063, 1.45, 40.158]], "species": ["Te", "Te", "Te", "Cu", "Te", "Te", "Te", "Te", "Cu", "Cu", "Cu", "Cu", "Te", "Cu", "Cu", "Te", "Te", "Te", "Te", "Te", "Cd", "Cd", "Cd", "Cd", "Cd", "Te", "Te", "Te", "Te", "Te", "Cd", "Cd", "Cd", "Cd", "Cd", "Te", "Te", "Te", "Te", "Te", "Cd", "Cd", "Cd", "Cd", "Cd", "Te", "Te", "Te", "Te", "Te", "Cd", "Cd", "Cd", "Cd", "Cd", "Te", "Te", "Te", "Te", "Te", "Cd", "Cd", "Cd", "Cd", "Cd", "Te", "Te", "Te", "Te", "Te", "Cd", "Cd", "Cd", "Cd", "Cd", "Te", "Te", "Te", "Te", "Te", "Cd", "Cd", "Cd", "Cd", "Cd", "Te", "Te", "Te", "Te", "Te", "Te", "Te", "Cu", "Cu", "Cu", "Te", "Te", "Te", "Te", "Te", "Te", "Cu", "Cu", "Cu", "Te", "Te", "Te", "Te", "Te", "Te", "Te", "Te", "Cu", "Cu", "Cu", "Cu", "Cu", "Cu", "Cu", "Cu", "Cu", "Cu", "Cu", "Cu", "Cu", "Cu", "Cu", "Cu", "Te", "Te", "Te", "Te", "Te", "Te", "Te", "Te"], "cartesian_positions_angstrom": [[-7.249, 12.227, -15.186], [-2.304, 8.948, -15.505], [-1.052, 2.259, -15.114], [-0.978, 6.786, -14.601], [0.557, 4.868, -15.364], [-4.116, 4.12, -15.228], [-9.948, 11.771, -14.768], [-7.988, 8.239, -13.786], [-7.386, 5.838, -13.505], [-1.444, 4.425, -13.76], [-10.386, 9.365, -13.854], [2.693, 4.568, -13.955], [-3.139, 6.374, -13.297], [-1.893, 2.118, -12.708], [-6.767, 12.063, -12.681], [-11.523, 9.655, -11.462], [-7.041, 9.778, -11.598], [-6.964, 4.298, -11.532], [-2.32, 4.181, -11.268], [2.407, 4.603, -11.403], [-13.799, 9.255, -9.861], [-4.818, 4.565, -9.743], [-9.305, 9.4, -9.811], [0.125, 4.655, -9.786], [-4.635, 9.258, -9.994], [-4.691, 6.965, -8.263], [-0.015, 6.921, -8.103], [0.04, 2.313, -8.177], [-9.208, 11.656, -8.115], [-9.255, 6.951, -8.319], [-6.857, 11.599, -6.558], [-2.399, 6.952, -6.556], [-6.994, 6.955, -6.579], [2.354, 2.324, -6.548], [-2.262, 2.318, -6.545], [-11.598, 9.278, -4.92], [-2.32, 9.278, -4.92], [-6.959, 9.278, -4.92], [2.32, 4.639, -4.92], [-2.32, 4.639, -4.92], [-4.639, 9.278, -3.28], [0.0, 4.639, -3.28], [-4.639, 4.639, -3.28], [-9.278, 9.278, -3.28], [0.0, 0.0, -3.28], [-9.278, 6.959, -1.64], [0.0, 6.959, -1.64], [-4.639, 6.959, -1.64], [-9.278, 11.598, -1.64], [0.0, 2.32, -1.64], [-2.32, 6.959, 0.0], [2.32, 2.32, 0.0], [-2.32, 2.32, 0.0], [-6.959, 6.959, 0.0], [-6.959, 11.598, 0.0], [-2.32, 9.278, 1.64], [2.32, 4.639, 1.64], [-2.32, 4.639, 1.64], [-6.959, 9.278, 1.64], [-11.598, 9.278, 1.64], [0.0, 4.639, 3.28], [-9.278, 9.278, 3.28], [0.0, 0.0, 3.28], [-4.639, 4.639, 3.28], [-4.639, 9.278, 3.28], [0.0, 6.959, 4.92], [-9.278, 11.598, 4.92], [0.0, 2.32, 4.92], [-4.639, 6.959, 4.92], [-9.278, 6.959, 4.92], [2.334, 2.294, 6.544], [-6.956, 6.981, 6.55], [-6.968, 11.653, 6.559], [-2.325, 2.249, 6.564], [-2.324, 6.99, 6.569], [-6.989, 9.314, 8.187], [-11.551, 9.3, 8.243], [2.395, 4.571, 8.212], [-2.321, 4.616, 8.121], [-2.347, 9.326, 8.22], [-9.25, 13.963, 9.926], [0.011, 4.413, 9.746], [-4.638, 9.466, 9.868], [-4.563, 4.619, 9.813], [-9.248, 9.062, 9.922], [-0.17, 2.298, 11.571], [-0.106, 6.814, 11.205], [-9.739, 6.982, 11.769], [-5.385, 6.999, 11.159], [-8.4, 11.51, 11.218], [-11.567, 12.132, 13.42], [-3.676, 7.48, 13.314], [-2.521, 2.358, 12.506], [-0.2, 6.382, 13.729], [-5.752, 6.571, 14.536], [-8.219, 7.081, 14.284], [-4.93, 4.118, 14.792], [2.014, 5.35, 14.568], [-2.352, 4.769, 13.595], [-5.571, 9.258, 14.745], [-8.67, 11.86, 13.992], [-8.17, 9.57, 14.942], [2.415, 5.47, 17.228], [-0.348, 8.53, 17.384], [-5.945, 11.685, 17.613], [-8.8, 14.524, 17.548], [2.282, 8.156, 17.604], [-5.316, 6.567, 17.704], [-8.275, 9.377, 17.653], [-11.143, 12.126, 17.586], [-0.23, 5.81, 17.621], [-3.028, 8.806, 17.609], [-4.42, 10.314, 19.275], [-7.4, 13.112, 19.263], [3.616, 6.633, 19.281], [-3.925, 5.03, 19.361], [-6.921, 7.847, 19.298], [-9.683, 10.791, 19.306], [1.345, 4.382, 19.29], [-1.518, 7.346, 19.352], [-4.873, 12.77, 19.807], [-12.338, 11.054, 19.721], [-1.287, 4.684, 19.786], [-4.061, 7.702, 19.8], [-7.007, 10.599, 19.775], [-9.992, 13.378, 19.73], [1.048, 7.035, 19.819], [-1.924, 9.863, 19.854], [-3.331, 11.404, 21.448], [-10.885, 9.665, 21.386], [0.153, 3.207, 21.352], [-2.703, 6.145, 21.407], [-5.663, 9.038, 21.338], [-8.549, 11.973, 21.382], [2.476, 5.525, 21.409], [-0.377, 8.488, 21.46]]}, "structure_relaxed_in_r2scan": {"lattice_angstrom": [[4.639, 4.639, 0.0], [-13.917, 9.278, 0.0], [-5.833, 1.493, 40.514]], "species": ["Te", "Te", "Te", "Cu", "Te", "Te", "Te", "Te", "Cu", "Cu", "Cu", "Cu", "Te", "Cu", "Cu", "Te", "Te", "Te", "Te", "Te", "Cd", "Cd", "Cd", "Cd", "Cd", "Te", "Te", "Te", "Te", "Te", "Cd", "Cd", "Cd", "Cd", "Cd", "Te", "Te", "Te", "Te", "Te", "Cd", "Cd", "Cd", "Cd", "Cd", "Te", "Te", "Te", "Te", "Te", "Cd", "Cd", "Cd", "Cd", "Cd", "Te", "Te", "Te", "Te", "Te", "Cd", "Cd", "Cd", "Cd", "Cd", "Te", "Te", "Te", "Te", "Te", "Cd", "Cd", "Cd", "Cd", "Cd", "Te", "Te", "Te", "Te", "Te", "Cd", "Cd", "Cd", "Cd", "Cd", "Te", "Te", "Te", "Te", "Te", "Te", "Te", "Cu", "Cu", "Cu", "Te", "Te", "Te", "Te", "Te", "Te", "Cu", "Cu", "Cu", "Te", "Te", "Te", "Te", "Te", "Te", "Te", "Te", "Cu", "Cu", "Cu", "Cu", "Cu", "Cu", "Cu", "Cu", "Cu", "Cu", "Cu", "Cu", "Cu", "Cu", "Cu", "Cu", "Te", "Te", "Te", "Te", "Te", "Te", "Te", "Te"], "cartesian_positions_angstrom": [[-7.121, 12.111, -15.106], [-2.405, 8.924, -15.471], [-1.036, 2.14, -15.069], [-0.987, 6.751, -14.606], [0.55, 4.868, -15.421], [-4.23, 4.191, -15.173], [-9.839, 11.758, -14.663], [-7.97, 8.23, -13.803], [-7.439, 5.835, -13.498], [-1.423, 4.339, -13.803], [-10.377, 9.326, -13.848], [2.674, 4.549, -13.974], [-3.132, 6.352, -13.294], [-1.877, 2.14, -12.651], [-6.776, 12.055, -12.578], [-11.522, 9.675, -11.468], [-7.026, 9.752, -11.582], [-6.918, 4.33, -11.538], [-2.317, 4.217, -11.255], [2.365, 4.584, -11.429], [-13.844, 9.282, -9.882], [-4.799, 4.584, -9.724], [-9.295, 9.405, -9.82], [0.12, 4.704, -9.769], [-4.589, 9.266, -9.995], [-4.691, 6.987, -8.252], [-0.013, 6.948, -8.079], [0.034, 2.328, -8.191], [-9.211, 11.672, -8.136], [-9.266, 6.961, -8.322], [-6.872, 11.601, -6.562], [-2.401, 6.953, -6.55], [-7.006, 6.956, -6.582], [2.348, 2.323, -6.56], [-2.256, 2.318, -6.543], [-11.598, 9.278, -4.92], [-2.32, 9.278, -4.92], [-6.959, 9.278, -4.92], [2.32, 4.639, -4.92], [-2.32, 4.639, -4.92], [-4.639, 9.278, -3.28], [0.0, 4.639, -3.28], [-4.639, 4.639, -3.28], [-9.278, 9.278, -3.28], [0.0, 0.0, -3.28], [-9.278, 6.959, -1.64], [0.0, 6.959, -1.64], [-4.639, 6.959, -1.64], [-9.278, 11.598, -1.64], [0.0, 2.32, -1.64], [-2.32, 6.959, 0.0], [2.32, 2.32, 0.0], [-2.32, 2.32, 0.0], [-6.959, 6.959, 0.0], [-6.959, 11.598, 0.0], [-2.32, 9.278, 1.64], [2.32, 4.639, 1.64], [-2.32, 4.639, 1.64], [-6.959, 9.278, 1.64], [-11.598, 9.278, 1.64], [0.0, 4.639, 3.28], [-9.278, 9.278, 3.28], [0.0, 0.0, 3.28], [-4.639, 4.639, 3.28], [-4.639, 9.278, 3.28], [0.0, 6.959, 4.92], [-9.278, 11.598, 4.92], [0.0, 2.32, 4.92], [-4.639, 6.959, 4.92], [-9.278, 6.959, 4.92], [2.327, 2.328, 6.526], [-6.956, 6.933, 6.542], [-6.968, 11.632, 6.543], [-2.327, 2.263, 6.56], [-2.328, 6.975, 6.573], [-6.995, 9.284, 8.15], [-11.528, 9.307, 8.186], [2.419, 4.581, 8.203], [-2.296, 4.605, 8.13], [-2.348, 9.303, 8.234], [-9.191, 13.953, 9.871], [0.057, 4.414, 9.749], [-4.675, 9.431, 9.841], [-4.543, 4.558, 9.813], [-9.253, 9.001, 9.867], [-0.182, 2.263, 11.515], [-0.135, 6.783, 11.232], [-9.913, 6.964, 11.705], [-5.328, 6.955, 11.14], [-8.372, 11.482, 11.214], [-11.582, 12.169, 13.34], [-3.645, 7.325, 13.325], [-2.526, 2.448, 12.458], [-0.212, 6.383, 13.761], [-5.797, 6.577, 14.481], [-8.233, 7.188, 14.235], [-4.987, 4.1, 14.823], [2.02, 5.413, 14.53], [-2.305, 4.688, 13.751], [-5.471, 9.235, 14.773], [-8.707, 11.889, 13.973], [-8.02, 9.647, 14.865], [2.401, 5.484, 17.177], [-0.34, 8.525, 17.388], [-5.906, 11.696, 17.745], [-8.818, 14.516, 17.604], [2.277, 8.134, 17.619], [-5.299, 6.552, 17.806], [-8.266, 9.412, 17.695], [-11.161, 12.171, 17.645], [-0.236, 5.858, 17.702], [-3.016, 8.8, 17.735], [-4.438, 10.309, 19.4], [-7.4, 13.111, 19.339], [3.577, 6.626, 19.305], [-3.958, 4.992, 19.428], [-6.869, 7.913, 19.353], [-9.684, 10.824, 19.347], [1.348, 4.444, 19.306], [-1.506, 7.395, 19.422], [-4.835, 12.861, 19.88], [-12.382, 11.082, 19.72], [-1.319, 4.653, 19.771], [-4.065, 7.666, 19.886], [-7.034, 10.53, 19.85], [-9.968, 13.383, 19.787], [1.039, 7.071, 19.871], [-1.939, 9.934, 19.953], [-3.333, 11.514, 21.518], [-10.936, 9.738, 21.405], [0.14, 3.236, 21.34], [-2.675, 6.096, 21.423], [-5.62, 9.015, 21.433], [-8.535, 11.949, 21.445], [2.472, 5.517, 21.443], [-0.412, 8.506, 21.552]]}}], "notes_on_the_results": {"notes": ["the learned potential has this contact's own cell up to 4% from r²SCAN's, so its choice of cells, and the strain energy that the interface energy rests on, are less sure", "the calculated gap is 0.2 to 0.4 eV narrower than the measured one"]}, "run_times": ["structure search with the learned potential PET-MAD, 2 runs (130 to 136 atoms): 711 to 891 s each on 16 vCPUs (AMD EPYC).", "r²SCAN relaxation in our DFT code (136 atoms): 483 s on 16 vCPUs (AMD EPYC).", "r²SCAN single point in our DFT code (136 atoms): 551 s on 60 vCPUs (AMD EPYC)."]}